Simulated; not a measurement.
{"formula": "Fe6CoPd12", "space_group": "R-3", "property": "Bader charges", "method": {"name": "r²SCAN, with Bader's analysis of the density", "program": "our DFT code", "known_error": "In our tests on over 100 crystals, our DFT code's and VASP's mean charges of an element differed by 0.01 e in the median, and by about 0.3 e at most, in perchlorates, where our DFT code's match a calculation with all the electrons."}, "notes": ["Sites are numbered by element in the order of the structure's list, and are given only where an element's atoms differ by 0.05 e or more.", "A Bader charge is not an oxidation state: in a salt it's usually smaller, and in an alloy it also counts how the atoms share the space.", "Our own script averages the atoms' charges, and gives any maximum of the density on a bond between two like atoms of a non-metal or metalloid to those atoms.", "Electrons between the atoms, as in an electride, count as an atom's unless the density has a maximum there.", "The remaining notes are on the crystal's structure and ground state.", "r²SCAN puts the magnetic metals Cr, Fe and Co too low in energy beside many of their compounds, so one that has been made can seem unstable, most of all where that element is among its competing phases.", "r²SCAN can give a metal moments that are too large, or that the real one lacks, and can choose the wrong order."], "structure": {"cell": {"a": 11.828, "c": 6.626}, "sites": [["Fe", "18f", 0.0296, 0.2775, 0.3365], ["Co", "3a", 0, 0, 0], ["Pd", "18f", 0.0094, 0.1397, 0.6648], ["Pd", "18f", 0.0674, 0.5585, 0.6717]], "relaxed_in": "r²SCAN", "starting_structure": "a calculated one from the Alexandria database"}, "values": {"mean_charges_e": {"Fe": 0.66, "Co": 0.52, "Pd": -0.37}, "charges_of_unlike_sites_e": {"Pd1": -0.34, "Pd2": -0.4}, "mean_basin_volumes_Å3": {"Fe": 11.0, "Co": 11.3, "Pd": 15.8}}, "ground_state": {"method": "r²SCAN", "program": "our DFT code", "energy_above_hull_meV_per_atom": 62, "magnetic_order": "ferromagnetic"}, "run_times": {"this_property": ["Our DFT code, r²SCAN single point with Bader charges (19 atoms, 392 k-points, spin-polarised): 3.3 min on 16 vCPUs (Intel Xeon)."]}}